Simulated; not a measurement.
{"material": "amorphous SiO₂/largely crystalline HfO₂ with an oxide layer of 75% La and 25% Ac", "family": "dipole layers between amorphous silica and largely crystalline hafnia", "design": {"dopant": "Ac", "codopant": "La", "share": 75}, "added_cations_1e14_per_cm2": {"Ac": 1.81, "La": 5.44}, "method": "Learned potentials made this structure. NEP89 quenched the two films, and PET-MAD relaxed them, and then, with every mass set to 25 u, melted the middle of the stack at 5000 K, held it at 3200 K for 4.5 ps, cooled it to 1400 K in 9 ps and then to 100 K, and relaxed it. r²SCAN at 500 eV (PAW, Γ point, dipole correction) then relaxed it for up to 12 steps, towards 0.12 eV/Å. Atoms tagged 0 stayed where the potentials put them, and those tagged 2 moved as one body. The undoped stacks' and crystalline oxides' values were calculated beforehand in the DFT code, with the same PAW files. A threshold shift is the vacuum step of a blank, which is the same stack with a layer of HfO₂, less this stack's.", "check_against_measurements": "This method missed its check: for six elements, differences between mean shifts were 0.32 V off, where 0.25 was allowed and predicting no change gives 0.44. That supports a large change's direction, and not its size. The other quantities are unchecked. No measured shift was compared for Ac.", "limits": "There is no silicon channel, gate metal or fixed charge, and the layer was put at the interface by hand. The potentials have no explicit long-range electrostatics. PET-MAD's energies favour large dipoles more than r²SCAN's do, so it probably exaggerates differences between layers. The slab's free faces can set its gap. The melt's height is fixed by an assumed volume for each oxide, which the added thickness mostly repeats.", "note": "This is one small glass. Its step scatters from glass to glass by 0.6 to 1.2 V, depending on the layer, so only the mean of many is a prediction. A state's shares are as the DFT code divides it among the atoms, and another division would give other shares.", "zero_of_the_shifts": "The blank only adds HfO₂ to HfO₂, which should shift nothing, yet its vacuum step lies 0.26 ± 0.05 V from that of the stack with no layer, for an unknown cause. So the zero of these shifts is unsure by about that much, and those from the blank were mostly more negative than the measured ones.", "threshold_shift_of_all_cells_V": {"mean": -0.598, "standard_error": 0.068, "cells": 128, "mean_from_the_stack_with_no_layer": -0.333}, "r2SCAN": {"vacuum_step_hafnia_less_silica_eV": -0.734, "slab_gap_eV": 4.058, "highest_filled_state_shares": {"O": 0.93, "Si": 0.0, "Hf": 0.04, "La": 0.01, "Ac": 0.01}, "lowest_empty_state_shares": {"O": 0.52, "Si": 0.06, "Hf": 0.03, "La": 0.37, "Ac": 0.01}, "threshold_shift_V": -0.727, "largest_force_left_eV_per_angstrom": 0.033, "dopants": {"Ac": {"effective_coordination_number": 6.39, "oxygen_bond_angstrom": 2.544, "share_of_its_oxygens_on_Si": 0.29, "share_of_its_oxygens_on_Hf": 0.64}, "La": {"effective_coordination_number": 5.19, "oxygen_bond_angstrom": 2.421, "share_of_its_oxygens_on_Si": 0.6, "share_of_its_oxygens_on_Hf": 0.48}}, "Si_O_Si_bridges": 41, "oxygens_on_one_Si": 14, "O_O_bonds": 0}, "structure_from_the_learned_potentials": {"cell_angstrom": [10.5, 10.5, 30.0], "elements": "O Si O O O O O O O O O O O Si Si Si O O Si Si O O O O Si Si O Si Si O Si O Si O O O O Si O Si Si O O O Si O O O O O Si O O O O O O O Si O Si O Si O O Si Si Si Si O O O Hf O O Hf Hf O O O O O O O O O O O O Hf O O O Hf O Hf O O O O O O Hf O Hf O O Hf Hf Hf O O Hf O O O Hf Hf O O O O Hf O Hf Hf O Hf O Hf O Hf O O Hf Hf O O O Hf O O O Hf O O O La O La O O La O La Ac O La O O O O Ac La", "tags": "01100111000100001100110111110001100100111000001010010110000111100011001111121122222111212221111211212221112211212222112211212122112221122211121211111111111111111111", "positions_angstrom": [[9.02, 7.674, 6.258], [6.563, 9.264, 12.129], [1.981, 8.967, 13.213], [6.569, 7.898, 8.868], [5.704, 0.952, 7.91], [5.131, 6.391, 19.322], [5.368, 8.178, 12.232], [2.542, 1.913, 9.695], [7.184, 9.766, 6.32], [5.627, 4.313, 5.692], [6.888, 3.154, 7.576], [9.641, 4.344, 10.285], [9.786, 10.264, 6.218], [10.114, 6.482, 6.596], [3.222, 9.884, 6.538], [6.782, 3.162, 5.948], [2.392, 6.516, 19.501], [4.928, 5.705, 13.032], [4.653, 4.762, 6.958], [9.652, 3.538, 6.232], [5.832, 6.046, 10.646], [0.395, 0.235, 12.306], [3.261, 10.345, 8.09], [5.83, 2.421, 9.988], [4.823, 6.699, 11.79], [2.347, 6.21, 9.982], [2.116, 9.978, 10.502], [3.215, 1.755, 15.875], [9.175, 4.836, 8.854], [6.327, 1.685, 5.458], [5.993, 0.391, 6.386], [7.325, 0.229, 9.628], [1.927, 10.202, 12.154], [0.166, 2.249, 6.091], [3.303, 5.57, 6.533], [3.432, 6.903, 10.959], [5.41, 5.811, 7.923], [2.508, 6.942, 6.95], [3.086, 0.782, 12.653], [6.731, 1.246, 10.747], [7.559, 9.119, 9.455], [2.224, 7.022, 8.542], [3.272, 8.268, 6.458], [9.987, 6.098, 8.188], [8.67, 9.215, 6.748], [1.891, 0.118, 5.917], [7.699, 8.687, 11.04], [4.352, 3.371, 7.794], [5.391, 2.342, 13.464], [10.084, 5.055, 5.786], [0.534, 0.724, 6.62], [0.972, 6.123, 10.897], [1.067, 7.062, 6.238], [3.646, 3.173, 11.796], [7.796, 2.058, 11.634], [8.748, 9.251, 8.37], [8.274, 3.358, 5.376], [9.363, 3.619, 7.816], [5.638, 2.512, 8.383], [2.734, 4.624, 9.74], [3.813, 2.19, 13.099], [5.863, 0.166, 11.628], [0.169, 4.812, 11.448], [4.597, 10.316, 5.818], [0.81, 0.624, 8.25], [6.348, 6.304, 9.123], [2.554, 3.243, 10.606], [7.984, 6.732, 16.126], [2.168, 0.381, 9.14], [7.698, 5.417, 9.118], [7.386, 9.614, 13.447], [1.154, 3.461, 11.459], [10.375, 0.498, 16.596], [8.033, 1.19, 17.112], [7.136, 8.886, 20.988], [1.971, 0.788, 24.191], [1.986, 10.263, 20.47], [9.386, 6.094, 16.733], [3.72, 7.187, 24.622], [3.72, 9.994, 24.563], [7.219, 9.996, 24.571], [7.222, 1.937, 24.621], [3.72, 4.745, 24.568], [7.456, 0.793, 20.105], [8.869, 3.328, 18.938], [2.169, 9.158, 18.73], [8.96, 4.791, 22.615], [2.059, 1.212, 18.968], [8.969, 7.513, 22.807], [8.969, 0.791, 24.193], [5.469, 10.039, 22.61], [5.424, 3.742, 18.913], [9.861, 4.753, 12.816], [5.497, 10.373, 20.447], [0.308, 8.856, 20.885], [1.97, 6.039, 24.195], [10.385, 5.858, 19.959], [7.422, 6.021, 20.387], [8.959, 10.04, 22.609], [4.343, 0.574, 15.613], [7.218, 4.747, 24.576], [5.469, 4.791, 22.614], [5.471, 0.79, 24.195], [1.882, 0.801, 16.013], [5.604, 4.86, 20.548], [3.742, 8.913, 20.892], [3.72, 1.935, 24.621], [0.221, 3.376, 23.095], [0.326, 2.237, 19.193], [1.718, 4.984, 20.492], [1.968, 4.787, 22.613], [9.478, 0.528, 14.772], [3.722, 8.625, 23.092], [1.971, 2.26, 22.804], [5.47, 7.512, 22.81], [1.968, 10.036, 22.608], [3.722, 7.894, 18.904], [8.908, 4.635, 20.52], [0.218, 9.995, 24.561], [0.221, 7.187, 24.621], [3.771, 1.012, 20.763], [0.196, 0.928, 20.788], [0.221, 8.624, 23.091], [8.29, 8.148, 15.478], [7.22, 3.38, 23.098], [9.133, 10.05, 20.383], [7.222, 7.189, 24.624], [3.721, 3.376, 23.095], [0.164, 3.548, 20.981], [7.059, 2.164, 18.57], [0.222, 1.936, 24.62], [8.969, 6.041, 24.198], [5.473, 2.263, 22.809], [7.131, 3.54, 20.978], [6.97, 7.663, 19.291], [5.471, 6.04, 24.199], [8.97, 2.264, 22.807], [0.219, 4.745, 24.566], [5.497, 9.019, 18.91], [3.662, 2.432, 19.206], [3.712, 3.901, 20.879], [1.97, 7.51, 22.806], [1.862, 3.69, 19.03], [7.22, 8.63, 23.095], [10.052, 0.21, 18.556], [7.273, 5.577, 15.18], [3.628, 7.465, 16.94], [8.946, 3.815, 16.303], [0.129, 2.428, 17.101], [9.759, 8.904, 13.915], [8.731, 8.512, 18.982], [8.091, 2.889, 14.296], [2.838, 9.136, 15.485], [5.293, 1.186, 18.779], [9.788, 2.136, 12.852], [0.296, 7.594, 18.293], [6.725, 3.377, 16.819], [5.249, 5.042, 16.9], [6.938, 6.775, 17.403], [0.529, 9.042, 16.032], [3.03, 2.64, 14.473], [3.635, 2.774, 17.057], [6.78, 0.906, 15.078], [6.777, 4.251, 12.975]]}, "structure_after_r2SCAN": {"cell_angstrom": [10.5, 10.5, 30.0], "elements": "O Si O O O O O O O O O O O Si Si Si O O Si Si O O O O Si Si O Si Si O Si O Si O O O O Si O Si Si O O O Si O O O O O Si O O O O O O O Si O Si O Si O O Si Si Si Si O O O Hf O O Hf Hf O O O O O O O O O O O O Hf O O O Hf O Hf O O O O O O Hf O Hf O O Hf Hf Hf O O Hf O O O Hf Hf O O O O Hf O Hf Hf O Hf O Hf O Hf O O Hf Hf O O O Hf O O O Hf O O O La O La O O La O La Ac O La O O O O Ac La", "tags": "01100111000100001100110111110001100100111000001010010110000111100011001111121122222111212221111211212221112211212222112211212122112221122211121211111111111111111111", "positions_angstrom": [[9.02, 7.674, 6.258], [6.54, 9.257, 12.075], [1.982, 8.952, 13.111], [6.569, 7.898, 8.868], [5.704, 0.952, 7.91], [5.057, 6.34, 19.096], [5.358, 8.162, 12.188], [2.522, 1.914, 9.669], [7.184, 9.766, 6.32], [5.627, 4.313, 5.692], [6.888, 3.154, 7.576], [9.643, 4.35, 10.281], [9.786, 10.264, 6.218], [10.114, 6.482, 6.596], [3.222, 9.884, 6.538], [6.782, 3.162, 5.948], [2.318, 6.466, 19.29], [4.873, 5.692, 13.0], [4.653, 4.762, 6.958], [9.652, 3.538, 6.232], [5.822, 6.031, 10.635], [0.398, 0.229, 12.19], [3.261, 10.345, 8.09], [5.798, 2.412, 9.978], [4.798, 6.687, 11.769], [2.327, 6.211, 9.971], [2.12, 9.927, 10.442], [3.114, 1.724, 15.686], [9.175, 4.836, 8.854], [6.327, 1.685, 5.458], [5.993, 0.391, 6.386], [7.311, 0.221, 9.581], [1.931, 10.196, 12.076], [0.166, 2.249, 6.091], [3.303, 5.57, 6.533], [3.42, 6.9, 10.932], [5.41, 5.811, 7.923], [2.508, 6.942, 6.95], [3.084, 0.794, 12.503], [6.706, 1.227, 10.704], [7.554, 9.118, 9.44], [2.224, 7.022, 8.542], [3.272, 8.268, 6.458], [9.987, 6.098, 8.188], [8.67, 9.215, 6.748], [1.891, 0.118, 5.917], [7.705, 8.681, 11.013], [4.352, 3.371, 7.794], [5.35, 2.351, 13.36], [10.084, 5.055, 5.786], [0.534, 0.724, 6.62], [0.955, 6.14, 10.88], [1.067, 7.062, 6.238], [3.651, 3.213, 11.702], [7.797, 2.042, 11.534], [8.748, 9.251, 8.37], [8.274, 3.358, 5.376], [9.363, 3.619, 7.816], [5.638, 2.512, 8.383], [2.693, 4.635, 9.671], [3.785, 2.2, 12.98], [5.822, 0.141, 11.549], [0.169, 4.824, 11.446], [4.597, 10.316, 5.818], [0.81, 0.624, 8.25], [6.348, 6.304, 9.123], [2.533, 3.263, 10.549], [7.912, 6.661, 15.891], [2.168, 0.381, 9.14], [7.698, 5.417, 9.118], [7.364, 9.637, 13.366], [1.152, 3.476, 11.424], [10.297, 0.468, 16.418], [8.037, 1.173, 16.991], [7.022, 8.804, 20.739], [1.873, 0.718, 23.934], [1.893, 10.186, 20.206], [9.275, 6.022, 16.565], [3.622, 7.116, 24.366], [3.622, 9.923, 24.307], [7.121, 9.925, 24.315], [7.124, 1.867, 24.365], [3.623, 4.674, 24.312], [7.373, 0.726, 19.898], [8.803, 3.294, 18.713], [2.147, 9.118, 18.424], [8.863, 4.721, 22.358], [1.971, 1.159, 18.753], [8.872, 7.442, 22.551], [8.872, 0.72, 23.937], [5.371, 9.969, 22.353], [5.329, 3.695, 18.687], [9.866, 4.783, 12.806], [5.416, 10.306, 20.192], [0.227, 8.786, 20.622], [1.873, 5.968, 23.939], [10.312, 5.802, 19.731], [7.341, 5.952, 20.103], [8.862, 9.969, 22.353], [4.238, 0.55, 15.411], [7.12, 4.676, 24.32], [5.372, 4.72, 22.358], [5.374, 0.719, 23.938], [1.788, 0.779, 15.822], [5.523, 4.806, 20.301], [3.648, 8.829, 20.643], [3.622, 1.864, 24.365], [0.123, 3.305, 22.839], [0.249, 2.188, 18.986], [1.633, 4.929, 20.252], [1.87, 4.716, 22.356], [9.428, 0.548, 14.603], [3.624, 8.554, 22.836], [1.873, 2.19, 22.547], [5.373, 7.441, 22.553], [1.87, 9.965, 22.352], [3.653, 7.818, 18.681], [8.834, 4.6, 20.276], [0.12, 9.924, 24.304], [0.124, 7.116, 24.365], [3.679, 0.927, 20.526], [0.102, 0.87, 20.578], [0.123, 8.553, 22.835], [8.276, 8.023, 15.179], [7.123, 3.31, 22.842], [9.047, 9.99, 20.141], [7.124, 7.118, 24.367], [3.623, 3.305, 22.838], [0.075, 3.49, 20.744], [6.983, 2.16, 18.412], [0.124, 1.865, 24.364], [8.871, 5.97, 23.942], [5.375, 2.192, 22.553], [7.044, 3.468, 20.709], [6.883, 7.615, 19.03], [5.374, 5.969, 23.943], [8.873, 2.193, 22.551], [0.122, 4.674, 24.31], [5.41, 8.973, 18.644], [3.579, 2.37, 18.992], [3.627, 3.833, 20.645], [1.873, 7.439, 22.549], [1.779, 3.634, 18.807], [7.122, 8.559, 22.839], [10.019, 0.111, 18.365], [7.196, 5.501, 14.963], [3.604, 7.311, 16.718], [8.876, 3.756, 16.139], [0.081, 2.391, 16.914], [9.757, 8.921, 13.728], [8.624, 8.476, 18.73], [8.06, 2.88, 14.136], [2.79, 9.094, 15.391], [5.227, 1.146, 18.568], [9.769, 2.127, 12.754], [0.214, 7.571, 18.066], [6.627, 3.292, 16.621], [5.128, 5.028, 16.658], [6.82, 6.779, 17.123], [0.446, 9.015, 15.832], [2.936, 2.646, 14.31], [3.536, 2.735, 16.87], [6.719, 0.914, 14.985], [6.75, 4.255, 12.861]]}, "run_times": ["melt and quench of 2 cells with the learned potential PET-MAD, 64 runs (164 atoms): 1,995 to 6,386 s each on 4 vCPUs (AMD EPYC, Intel Xeon).", "r²SCAN relaxation, 128 runs (164 atoms): 280 to 3,078 s each on 16 vCPUs (AMD EPYC, Intel Xeon).", "HSE06 single point, 4 runs (164 atoms): 790 to 1,304 s each on 16 vCPUs (AMD EPYC, Intel Xeon)."]}